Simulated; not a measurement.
{"formula": "NiRh3", "space_group": "I4/mmm", "property": "relaxed structure and formation energy", "method": {"name": "r²SCAN", "program": "dft", "known_error": "On magnetic metals in our tests, it missed measured formation enthalpies by 0.08 eV per atom and volumes by 2% on average. Its competing phases and elements may have used any of our builds. Put on one zero, their energies agreed within 0.13 meV per atom in nine of ten, but about one magnetic run in fifty ended in another state."}, "notes": ["A learned potential took the relaxation's first steps, and DFT finished it. No distortion of lower symmetry was looked for, except any that an order of spins or orbitals brings, so the crystal may be unstable against one.", "The hull is built from a list of measured and predicted phases of these elements, in the same method. Most of those were relaxed by a learned potential and then loosely by DFT, which in a few left the potential's cell as it was.", "In our tests the cohesive energies of 22 transition metals missed by 0.4 eV per atom on average, and a compound carries its elements' errors in proportion.", "The states at the Fermi level are averaged over about 0.1 eV.", "A label such as Rh1 counts that element's sites, in the structure's order.", "The formation energy is relative to ferromagnetic fcc Ni and fcc Rh.", "r²SCAN can give a metal moments that are too large, or that the real one lacks, and can choose the wrong order."], "caution": "Some of these results are doubtful; see the notes after them.", "values": {"formation_energy_eV_per_atom": 0.016, "energy_above_hull_meV_per_atom": 16, "cohesive_energy_eV_per_atom": 5.23, "band_gap_eV": 0.0, "states_at_fermi_level_per_eV_per_atom": 1.05, "unenhanced_sommerfeld_coefficient_mJ_per_K2_per_mol_of_atoms": 2.48, "density_g_per_cm3": 11.67, "volume_Å3_per_atom": 13.07, "magnetic_order": "ferromagnetic", "kind_of_order_is_decided_in_this_method": true, "net_moment_μB_per_formula_unit": 1.76, "dimensions_of_bonding": 3, "is_polar": false, "nearest_neighbours_Å": {"Ni–Rh": 2.64, "Rh–Rh": 2.64}, "neighbours": {"Ni": "12 Rh at 2.64 Å [cuboctahedron]", "Rh1": "4 Ni at 2.64 Å and 8 Rh at 2.64 Å [cuboctahedron]", "Rh2": "8 Rh at 2.64 Å and 4 Ni at 2.64 Å [cuboctahedron]"}, "shortest_distances_of_other_pairs_Å": {"Ni–Ni": 3.74}, "lowest_mixture_of_other_formulas": [{"formula": "Rh", "share_of_atoms": 0.688}, {"formula": "Ni4Rh", "space_group": "I4/m", "share_of_atoms": 0.312, "formation_energy_eV_per_atom": -0.002, "structure_is_from": "Alexandria"}], "energy_above_that_mixture_meV_per_atom": 16}, "structure": {"cell": {"a": 3.737, "c": 7.485}, "sites": [["Ni", "2a", 0, 0, 0], ["Rh", "2b", 0, 0, 0.5], ["Rh", "4d", 0, 0.5, 0.25]], "relaxed_in": "r²SCAN", "before_relaxation": {"source": "a calculated one from the Open Quantum Materials Database", "space_group": "I4/mmm", "cell": {"a": 3.745, "c": 7.605}, "sites": [["Ni", "2a", 0, 0, 0], ["Rh", "2b", 0, 0, 0.5], ["Rh", "4d", 0, 0.5, 0.25]]}}, "notes_on_the_results": {"notes": ["Another structure of this formula, one built by analogy with a form of Rh₃Pt, in space group Pm-3m, lies 4 meV per atom above the crystal, which counts as a tie, and has nearly the same volume.", "The relaxed crystal is itself among the listed phases, one built by analogy with a form of NiIr₃."]}, "run_times": {"relaxation_and_ground_state": ["The learned potential PET-OMat, first guess at the structure, which DFT may not use (4 atoms): 8 s on 4 vCPUs (Intel Xeon).", "r²SCAN single point, 3 runs (spin-polarised): from 4 s (4 atoms, 200 k-points) to 42 s (16 atoms, 216 k-points, light settings) on 4 vCPUs, summing to 64 s.", "r²SCAN relaxation, 2 runs (4 atoms, spin-polarised): 17 s (800 k-points, 5 steps) and 36 s (3,888 k-points, 4 steps) on 4 vCPUs (Intel Xeon).", "r²SCAN single point, 6 runs (light settings): from 6 s (4 atoms, 864 k-points) to 19 s (8 atoms, 432 k-points, spin-polarised) on 4 vCPUs (AMD EPYC), summing to 63 s.", "r²SCAN single point, 4 runs (spin-polarised): from 11 s (16 atoms, 243 k-points, light settings) to 26 s (8 atoms, 882 k-points) on 16 vCPUs (AMD EPYC), summing to 72 s.", "r²SCAN relaxation (8 atoms, 400 k-points, spin-polarised, 4 steps): 19 s on 16 vCPUs (AMD EPYC).", "r²SCAN single point with band energies (4 atoms, 3,888 k-points, bands at 336 k-points, spin-polarised): 75 s on 4 vCPUs (AMD EPYC 7R13).", "Together these used 42 vCPU-minutes."]}}